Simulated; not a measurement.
{"formula": "Zr2ON2", "space_group": "P1", "property": "elastic stiffness", "method": {"name": "r²SCAN, from the stresses under strains of about 1% with the atoms relaxed, at 0 K", "program": "dft", "known_error": "In our tests of r²SCAN on semiconductors and insulators without moments, the bulk modulus was typically 6% from the measured one (167 crystals), and the shear modulus 4%, mostly too high (57)."}, "notes": ["The constants are the independent ones, in Voigt's notation, with x along a and y in the plane of a and b.", "The first three moduli are a polycrystal's, as Hill's means of Reuss's and Voigt's bounds, and they give the sound speeds and the Debye temperature. The hydrostatic bulk modulus is a single crystal's, in the limit of zero pressure. The minimum conductivity is Cahill's estimate of what vibrations alone would carry in the same solid fully disordered, at high temperature, and isn't the crystal's.", "An elastically stable crystal can still have unstable vibrations.", "The remaining notes are on the crystal's structure and ground state.", "The gap in r²SCAN is typically 20 to 30% too narrow, by our tests."], "values": {"bulk_modulus_GPa": 212, "shear_modulus_GPa": 99.6, "young_modulus_GPa": 258, "poisson_ratio": 0.3, "elastically_stable": true, "elastic_constants_GPa": {"C11": 356, "C12": 145, "C13": 143, "C22": 346, "C23": 142, "C33": 344, "C44": 101, "C55": 97.0, "C66": 96.5, "C14": 1.5, "C15": 1.9, "C16": -0.8, "C24": -0.4, "C25": -0.2, "C26": -8.0, "C34": -0.5, "C35": 0.0, "C36": 5.8, "C45": 7.5, "C46": -1.3, "C56": 0.7}, "density_g_per_cm3": 5.76, "hydrostatic_bulk_modulus_GPa": 212, "bulk_modulus_bounds_GPa": [212, 212], "shear_modulus_bounds_GPa": [99.4, 99.9], "universal_anisotropy_index": 0.03, "bulk_over_shear_modulus": 2.13, "young_moduli_along_x_y_z_GPa": [270, 261, 260], "linear_compressibilities_along_x_y_z_per_TPa": [1.51, 1.59, 1.62], "longitudinal_sound_speed_km_per_s": 7.73, "transverse_sound_speed_km_per_s": 4.16, "mean_sound_speed_km_per_s": 4.64, "debye_temperature_K": 587, "minimum_lattice_thermal_conductivity_W_per_m_K": 1.6}, "structure": {"cell": {"a": 8.778, "b": 8.787, "c": 8.788, "alpha": 109.43, "beta": 109.45, "gamma": 109.49}, "sites": [["Zr", "1a", 0, 0, 0], ["Zr", "1a", 0.0086, 0.5193, 0.5016], ["Zr", "1a", 0.0429, 0.2254, 0.7486], ["Zr", "1a", 0.2238, 0.695, 0.9692], ["Zr", "1a", 0.2523, 0.9665, 0.7051], ["Zr", "1a", 0.2632, 0.4754, 0.2249], ["Zr", "1a", 0.284, 0.258, 0.4652], ["Zr", "1a", 0.4683, 0.7306, 0.6819], ["Zr", "1a", 0.4986, 0.4368, 0.9308], ["Zr", "1a", 0.5101, 0.9445, 0.4347], ["Zr", "1a", 0.5323, 0.2269, 0.2615], ["Zr", "1a", 0.7156, 0.1856, 0.961], ["Zr", "1a", 0.7397, 0.9658, 0.2121], ["Zr", "1a", 0.7526, 0.4738, 0.7131], ["Zr", "1a", 0.7825, 0.7568, 0.4586], ["Zr", "1a", 0.9572, 0.7129, 0.1729], ["O", "1a", 0.0149, 0.9683, 0.7528], ["O", "1a", 0.0252, 0.0089, 0.2613], ["O", "1a", 0.2171, 0.7118, 0.2285], ["O", "1a", 0.4823, 0.2143, 0.9899], ["O", "1a", 0.5255, 0.519, 0.7291], ["O", "1a", 0.7929, 0.2456, 0.2444], ["O", "1a", 0.9762, 0.2431, 0.9714], ["O", "1a", 0.9763, 0.4265, 0.7045], ["N", "1a", 0.0291, 0.7391, 0.4437], ["N", "1a", 0.203, 0.4574, 0.4399], ["N", "1a", 0.2399, 0.2012, 0.6711], ["N", "1a", 0.2578, 0.7451, 0.7586], ["N", "1a", 0.2823, 0.2322, 0.1981], ["N", "1a", 0.2941, 0.4863, 0.9876], ["N", "1a", 0.4803, 0.9411, 0.173], ["N", "1a", 0.4917, 0.9882, 0.6867], ["N", "1a", 0.5129, 0.2054, 0.4924], ["N", "1a", 0.522, 0.7008, 0.4526], ["N", "1a", 0.7073, 0.7034, 0.1808], ["N", "1a", 0.7226, 0.9286, 0.945], ["N", "1a", 0.7435, 0.5076, 0.4793], ["N", "1a", 0.7639, 0.4377, 0.9543], ["N", "1a", 0.7898, 0.0246, 0.4901], ["N", "1a", 0.9926, 0.7476, 0.9443]], "relaxed_in": "r²SCAN", "starting_structure": "a calculated one from the Materials Project"}, "ground_state": {"method": "r²SCAN", "program": "dft", "energy_above_hull_meV_per_atom": 0, "magnetic_order": "none"}, "run_times": {"this_property": ["r²SCAN relaxation in a fixed cell for the elastic constants, 13 runs (40 atoms, 48 k-points): from 42 s to 2.8 min (both of those: 5 steps) on 16 vCPUs, summing to 21 min."]}}